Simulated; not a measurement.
{"formula": "K2UAs2Se6", "space_group": "P-1", "property": "orbital make-up of the electronic states", "method": {"name": "r²SCAN+rVV10, with Löwdin's projections of the states", "program": "our DFT code", "known_error": "In our tests on 61 crystals, our DFT code and VASP agreed within 0.05 eV on a centre and 1 point on a share nine times in ten, but another choice of orbitals often changes a share by 10 to 60% of itself, and typically moves a centre by 0.1 eV, or by 0.3 for an early metal's d and 0.7 for a metal's p."}, "notes": ["Our DFT code projects the states on free atoms' orbitals, made orthogonal by Löwdin's method, and our own script averages over energy, so counts and shares are approximate.", "A shell's centre is the mean energy of the middle 80% of its filled states, over all its element's atoms, and its marks are the means around their 10% and 90% points. Its count includes its share of the bonds, so a formally empty shell has one too.", "Energies are from the valence-band top, and states are counted down to −12 eV, or −17 for K 3p, U 6d, As 4s, As 4p and Se 4p. A shell may have gaps between its marks, so its centre is a mean and needn't be a level. Weight in a distant band can pull a mark far out, and the centre too.", "In reality the 5f states of U are much changed by spin–orbit coupling and by correlation, which are left out, so their figures are only a rough guide.", "The shares of the highest filled and the lowest empty state are means over any states that are degenerate with them. Those within 0.3 eV can differ, since a flatter band nearby can outweigh that state.", "The rest of the states lies in shells that aren't named, such as most elements' outer s, or in no orbital, as between the atoms. Most metals' empty p shells aren't projected on, so their neighbours' counts and shares take in part of that weight.", "The d shell of U is wide enough to take in part of the neighbours' states, so its weight in the filled states can be too high.", "These states are calculated without spin–orbit coupling, which would split Se 4p.", "The remaining notes are on the crystal's structure and ground state.", "A partly filled 5f shell has several states in r²SCAN, and a calculation can end in one that is up to 0.1 eV per atom above the lowest, with another gap and another ranking of the magnetic orders. An order of the 5f electrons can distort a crystal far more here than it really does: in our tests it strained a cubic one by 3.5%.", "The ground state's moments on uranium are the spins alone, without the orbital moments that spin–orbit coupling brings. The real moments on uranium, and their order, may be quite different, or they may vanish.", "r²SCAN puts the filled 5f levels of uranium too high and the empty ones too low, so the real gap may be much wider than r²SCAN's.", "With spin–orbit coupling a gap in r²SCAN+rVV10 is usually too narrow, so it needn't be nearer the real one than the gap without.", "r²SCAN+rVV10 can choose the wrong magnetic order, or give one to a crystal that really has none."], "caution": "The crystal's structure or ground state is in some doubt; see the notes after the results.", "structure": {"cell": {"a": 7.029, "b": 7.073, "c": 8.138, "alpha": 79.92, "beta": 71.84, "gamma": 60.95}, "sites": [["K", "2i", 0.1968, 0.6616, 0.4958], ["U", "1a", 0, 0, 0], ["As", "2i", 0.3116, 0.3375, 0.0558], ["Se", "2i", 0.0305, 0.3599, 0.7905], ["Se", "2i", 0.2389, 0.0339, 0.2064], ["Se", "2i", 0.4162, 0.7005, 0.793]], "relaxed_in": "r²SCAN+rVV10", "starting_structure": "a calculated one from the Alexandria database"}, "values": {"filled_shells": {"K 3p": {"electrons_per_atom": 6.0, "centre_eV": -13.95, "lower_mark_eV": -14.2, "upper_mark_eV": -13.7}, "U 6d": {"electrons_per_atom": 2.3, "centre_eV": null, "lower_mark_eV": null, "upper_mark_eV": -1.3}, "U 5f": {"electrons_per_atom": 2.9, "centre_eV": -0.51, "lower_mark_eV": -1.8, "upper_mark_eV": 0.0}, "As 4s": {"electrons_per_atom": 1.9, "centre_eV": -10.29, "lower_mark_eV": -14.3, "upper_mark_eV": -2.3}, "As 4p": {"electrons_per_atom": 2.7, "centre_eV": null, "lower_mark_eV": null, "upper_mark_eV": -2.0}, "Se 4p": {"electrons_per_atom": 4.5, "centre_eV": -2.29, "lower_mark_eV": -4.6, "upper_mark_eV": -1.0}}, "shares_within_0.3_eV_of_the_valence_band_top_percent": {"U 5f": 85, "Se 4p": 11, "As 4p": 3, "the rest": 1}, "shares_within_0.3_eV_of_the_conduction_band_bottom_percent": {"U 5f": 86, "Se 4p": 9, "As 4p": 3, "the rest": 2}, "shares_of_the_highest_filled_state_percent": {"U 5f": 77, "Se 4p": 17, "As 4p": 4, "As 4s": 1, "the rest": 1}, "shares_of_the_lowest_empty_state_percent": {"U 5f": 92, "As 4p": 4, "Se 4p": 3, "the rest": 1}}, "ground_state": {"method": "r²SCAN+rVV10", "program": "our DFT code", "energy_above_hull_meV_per_atom": 51, "magnetic_order": "antiferromagnetic"}, "notes_on_the_results": {"notes": ["Part of U 6d lies far down, among the s bands, which pull its lower mark down to −12.9 eV, and can pull its centre too, which comes out at −4.04 eV, so neither is given as a value.", "Part of As 4p lies far down, among the s bands, which pull its lower mark down to −10.4 eV, and can pull its centre too, which comes out at −4.30 eV, so neither is given as a value.", "The highest energy at which K 3p holds most of the states is −13.66 eV, with no empty range between that and the next filled states.", "The remaining notes are on the crystal's structure and ground state.", "The crystal's relaxation began in space group C2/m with 11 atoms in the primitive cell, and didn't keep that symmetry.", "The pattern of the opposed spins is in doubt, since the order that was lowest in rougher runs seems to lack a change of structure by which the ground state gained.", "The ground state's band edges weren't searched for again with spin–orbit coupling, so its gap with that may be too wide."]}, "run_times": {"this_property": ["Our DFT code, r²SCAN+rVV10 single point with density of states (22 atoms, 60 k-points, 280-point k-mesh for the density of states, spin-polarised): 27 min on 16 vCPUs (Intel Xeon)."]}}